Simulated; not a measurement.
{"formula": "PtSe2", "space_group": "P-3m1", "property": "relaxed structure and formation energy", "method": {"name": "r²SCAN+rVV10", "program": "dft", "known_error": "On layered crystals in our tests, it missed measured formation enthalpies by 0.08 eV per atom and volumes by 1.9% on average. Its competing phases and elements may have used any of our builds. Put on one zero, their energies agreed within 0.13 meV per atom in nine of ten, but about one magnetic run in fifty ended in another state."}, "notes": ["A learned potential took the relaxation's first steps, and DFT finished it. No distortion of lower symmetry was looked for, except any that an order of spins or orbitals brings, so the crystal may be unstable against one.", "The values with spin–orbit coupling rest on a further run, with no atom moved. All the others leave it out.", "The hull is built from a list of measured and predicted phases of these elements, in the same method. Most of those were relaxed by a learned potential and then loosely by DFT, which in a few left the potential's cell as it was.", "In our tests the cohesive energies of 22 transition metals missed by 0.4 eV per atom on average, and a compound carries its elements' errors in proportion.", "The states at the Fermi level are averaged over about 0.1 eV.", "The formation energy is relative to fcc Pt and trigonal Se."], "caution": "Some of these results are doubtful; see the notes after them.", "values": {"formation_energy_eV_per_atom": -0.442, "energy_above_hull_meV_per_atom": 0, "cohesive_energy_eV_per_atom": 4.28, "band_gap_eV": 0.0, "states_at_fermi_level_per_eV_per_atom": 0.08, "unenhanced_sommerfeld_coefficient_mJ_per_K2_per_mol_of_atoms": 0.19, "density_g_per_cm3": 9.23, "volume_Å3_per_atom": 21.16, "magnetic_order": "none", "formation_energy_with_spin_orbit_eV_per_atom": -0.435, "band_gap_with_spin_orbit_eV": 0.0, "states_at_fermi_level_with_spin_orbit_per_eV_per_atom": 0.09, "dimensions_of_bonding": 2, "is_polar": false, "nearest_neighbours_Å": {"Pt–Se": 2.51}, "neighbours": {"Pt": "6 Se at 2.51 Å [PtSe₆ octahedron, angles 84 to 96°]", "Se": "3 Pt at 2.51 Å"}, "shortest_distances_of_other_pairs_Å": {"Pt–Pt": 3.73}, "lowest_mixture_of_other_formulas": [{"formula": "Pt2Se3", "space_group": "R-3m", "share_of_atoms": 0.833, "formation_energy_eV_per_atom": -0.404, "structure_is_by_analogy": true}, {"formula": "Se", "share_of_atoms": 0.167}], "energy_above_that_mixture_meV_per_atom": -106}, "measured": ["Measured at an unlisted temperature: a = 3.731 Å and c = 5.072 Å (Zeitschrift für Physikalische Chemie, Abteilung B: Chemie der Elementarprozesse, Aufbau der Materie 2, 349, 1929; COD 1539198). Cells that old were often given in kX units, and so may be 0.2% too short. The relaxed volume is 3.8% larger. In the measured cell, the relaxed fractional coordinates put every atom within 0.02 Å of its measured place.", "The measured topological class is that of a semimetal whose bands touch, with type-II Dirac points 1.48 eV below the Fermi level, at about 20 K, by angle-resolved photoemission, on a single crystal (Zhang et al., arXiv:1703.04242, 2017).", "The measured thermal conductivity of the lattice is 4.6 ± 0.7 W/(m K), along c, at room temperature, by frequency-domain thermoreflectance, on a bulk crystal (El Sachat et al., arXiv:2111.13395, 2021).", "The measured plasma energy is 1.09 eV, in the basal plane, at 10 K, from infrared reflectivity, on a single crystal (Lee et al., arXiv:2610.30978, 2026).", "Measured on PtSe2 (1T, P-3m1): band gap 0.62 eV (film, bilayer, scanning tunneling spectroscopy).", "Measured: density 9.53 g/cm³.", "Measured: volume 20.18 Å³/atom (diffraction)."], "structure": {"cell": {"a": 3.729, "c": 5.27}, "sites": [["Pt", "1a", 0, 0, 0], ["Se", "2d", "1/3", "2/3", 0.2465]], "relaxed_in": "r²SCAN+rVV10", "before_relaxation": {"source": "a calculated one from the Open Quantum Materials Database", "space_group": "C2/m", "cell": {"a": 6.474, "b": 3.731, "c": 5.792, "beta": 101.22}, "sites": [["Pt", "2a", 0, 0, 0], ["Se", "4i", 0.2923, 0, 0.7686]]}}, "notes_on_the_results": {"notes": ["The crystal's relaxation moved far from the starting structure.", "The crystal's relaxation began in space group C2/m with 3 atoms in the primitive cell, and ended within 0.03 Å of the higher symmetry of space group P-3m1.", "Through its 6 Se, Pt shares edges with 6 Pt.", "The strongest bonds, judged by their lengths, form layers, and the shortest contact between those is Se–Se at 3.43 Å.", "Learned potentials relaxed some other structures of this formula and put them higher, and DFT didn't calculate them. The nearest is in space group Pbca, and is estimated to lie about 135 meV per atom higher.", "The relaxed crystal is itself among the listed phases, one from the Materials Project, and the Materials Project or the COD lists a sample in its space group.", "No lower state came from starting with parallel spins.", "It has no gap, as the valence and conduction bands overlap, by at least 0.23 eV.", "With spin–orbit coupling it has no gap, as the valence and conduction bands overlap by at least 0.21 eV. Without it there is none, as they overlap by at least 0.23 eV. The two overlaps come from different k-points, so a change in them needn't all be the coupling's."]}, "run_times": {"relaxation_and_ground_state": ["The learned potential PET-MAD, first guess at the structure, which DFT may not use (3 atoms): 12 s on 4 vCPUs (AMD EPYC).", "r²SCAN+rVV10 single point, 4 runs (3 atoms): from 6 s (480 k-points, light settings) to 16 s (480 k-points, spin-polarised, light settings) on 4 vCPUs, summing to 40 s.", "r²SCAN+rVV10 relaxation (3 atoms, 288 k-points, 12 steps): 14 s on 4 vCPUs (AMD EPYC).", "r²SCAN+rVV10 relaxation, 2 runs (3 atoms, 6 steps): 9 s (576 k-points) and 24 s (3,456 k-points) on 16 vCPUs (AMD EPYC).", "r²SCAN+rVV10 single point with band energies, 2 runs (3 atoms, 756 k-points): 5 s (bands at 882 k-points) and 12 s (bands at 3,134 k-points) on 16 vCPUs (AMD EPYC).", "r²SCAN+rVV10 single point with band energies, 2 runs (3 atoms, 756 k-points): 8 s (bands at 31 k-points) and 8 s (bands at 26 k-points) on 4 vCPUs (AMD EPYC).", "r²SCAN+rVV10 single point with density of states (3 atoms, 2,304 k-points): 10 s on 16 vCPUs (AMD EPYC).", "r²SCAN+rVV10+SOC single point with density of states (3 atoms, 2,304 k-points): 25 s on 16 vCPUs (AMD EPYC).", "r²SCAN+rVV10+SOC single point with band energies (3 atoms, 2,304 k-points, bands at 13 k-points): 20 s on 16 vCPUs (AMD EPYC).", "Together these used 33 vCPU-minutes."]}}